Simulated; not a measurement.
{"formula": "KTl2Sc3F12", "space_group": "R-3m", "property": "refractive index and optical absorption", "method": {"name": "r²SCAN with spin–orbit coupling, by independent particles, with the shift that would give HSE06's gap without the coupling, and without excitons, local fields or phonons", "program": "dft", "known_error": "In our tests it missed 15 measured gaps of compounds of Tl, Pb or Bi by 0.4 eV on average, mostly too low, and eight refractive indices were 4% too high."}, "notes": ["Each transition is smeared by 0.1 eV, which limits how well an onset is placed.", "In our tests on five halides of Tl or Pb, HSE06's gap with the coupling was 0.4 to 1.0 eV narrower than the measured one.", "The remaining notes are on the crystal's structure and ground state.", "The gap of a halide in r²SCAN is typically 25 to 35% too narrow, by our tests."], "structure": {"cell": {"a": 7.781, "c": 17.858}, "sites": [["K", "3a", 0, 0, 0], ["Tl", "6c", 0, 0, 0.3704], ["Sc", "9d", 0.5, 0, 0.5], ["F", "18h", 0.1214, 0.8786, 0.1487], ["F", "18h", 0.1414, 0.8586, 0.7246]], "relaxed_in": "r²SCAN", "starting_structure": "a calculated one from the Alexandria database"}, "values": {"refractive_index_at_long_wavelengths": 1.56, "electronic_permittivity": 2.45, "refractive_index_at_589_nm": 1.58, "refractive_index_at_589_nm_by_polarisation": {"across c": 1.56, "along c": 1.62}, "birefringence_at_long_wavelengths": 0.048, "birefringence_at_589_nm": 0.051, "abbe_number": 47, "onset_of_direct_absorption_at_1_per_μm_eV": 6.72, "onset_above_band_gap_eV": 0.18, "onset_of_direct_absorption_at_10_per_μm_eV": 6.79, "direct_absorption_at_589_nm_per_μm": 0, "efficiency_of_an_ideal_solar_cell_0.5_μm_thick_by_direct_absorption_percent": 0.0}, "ground_state": {"method": "r²SCAN", "program": "dft", "energy_above_hull_meV_per_atom": 16, "magnetic_order": "none"}, "notes_on_the_results": {"notes": ["Every transition is moved up by 1.13 eV, which without the coupling would make the least direct gap 6.79 eV, as in HSE06. The coupling narrows r²SCAN's least direct gap by 0.07 eV, to 5.59 eV, which the shift makes 6.72 eV. It narrows r²SCAN's band gap by 0.07 eV, and the same change turns the 6.61 eV in HSE06 into 6.54 eV.", "All polarisations reach 1 per μm together, at 6.72 eV.", "Up to 14 eV, the mean ε₂, smoothed by 0.1 eV, has peaks of 3.2 at 7.1 eV, 3.2 at 8.9 eV, 3.1 at 9.5 eV and 2.3 at 12.1 eV.", "Without the coupling, by the same functional and shift, absorption would reach 1 per μm at 7.04 eV, which is 0.43 eV above its band gap of 6.61 eV; the spread between polarisations would be 0.10 eV; the index at 589 nm would be 1.58; the Abbe number would be 48.8; a film's efficiency would be 0.0%.", "HSE06's own gap with the coupling is 6.36 eV, where this spectrum takes 6.54."]}, "run_times": {"this_property": ["r²SCAN single point (18 atoms, 5×5×5 k-mesh): 15 s on 4 vCPUs (Intel Xeon).", "HSE06 single point with band energies, 2 runs (18 atoms, 3×3×3 k-mesh): 15 s (bands at 1 k-point) and 17 s (bands at 3 k-points) on 16 vCPUs (Intel Xeon).", "r²SCAN+SOC single point with band energies (18 atoms, 3×3×3 k-mesh, with a search for the band edges over many further k-points): 6 s on 16 vCPUs (AMD EPYC).", "r²SCAN+SOC single point with independent-particle optics (18 atoms, 50 k-points, 3,200-point k-mesh for the optics, 318 bands): 12 min on 16 vCPUs (Intel Xeon).", "r²SCAN single point with independent-particle optics (18 atoms, 50 k-points, 3,200-point k-mesh for the optics, 159 bands): 68 s on 16 vCPUs (Intel Xeon).", "r²SCAN single point with independent-particle optics (18 atoms, 4×4×4 k-mesh, 159 bands, k·p interpolation between the k-points): 73 s on 4 vCPUs (Intel Xeon).", "Together these used 3.7 vCPU-hours."]}}